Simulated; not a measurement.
{"formula": "Sr3LuCrO6", "space_group": "R-3c", "property": "magnetic ground state among collinear orders", "method": {"name": "r²SCAN+U (U = 1 eV on Cr)", "program": "dft", "known_error": "On oxides and halides with a U in our tests, it told rightly whether a magnet has a net moment or is an antiferromagnet in 158 of 184, missed measured ordered moments by 0.3 μB on average, and gave an order to 10 of 11 that really have none. Its competing phases and elements may have used any of our builds. Put on one zero, their energies agreed within 0.13 meV per atom in nine of ten, but about one magnetic run in fifty ended in another state."}, "notes": ["The moments are spins alone, and a site's is that within a sphere whose radius is about 0.4 of its atom's shortest bond.", "In our tests on oxides, the gap in r²SCAN with a U missed measured ones by 0.5 eV on average, and was about as often too wide as too narrow."], "caution": "Some of these results are doubtful; see the notes after them.", "structure": {"cell": {"a": 9.746, "c": 11.172}, "sites": [["Sr", "18e", 0.366, 0, 0.25], ["Lu", "6a", 0, 0, 0.25], ["Cr", "6b", 0, 0, 0], ["O", "36f", 0.0201, 0.1729, 0.3885]], "relaxed_in": "r²SCAN+U (U = 1 eV on Cr)", "starting_structure": "a guess, made by putting other elements into another crystal's structure, and relaxing or resizing it with learned potentials"}, "values": {"magnetic_order": "antiferromagnetic", "kind_of_order_is_decided_in_this_method": true, "net_moment_μB_per_formula_unit": 0.0, "site_moments_μB": {"Cr": [2.42, -2.42]}, "list_of_orders": [{"order": "the ground state's order (spins opposed in all of the Cr–Cr pairs at 5.59 Å, all at 5.93 Å and none at 6.75 Å)", "energy_meV_per_magnetic_atom": -7.0}, {"order": "spins opposed in all of the Cr–Cr pairs at 5.59 Å, 1/3 at 5.93 Å and 2/3 at 6.75 Å", "energy_meV_per_magnetic_atom": -6.6}, {"order": "spins opposed in half of the Cr–Cr pairs at 5.59 Å, half at 5.93 Å and all at 6.75 Å", "energy_meV_per_magnetic_atom": -3.9}, {"order": "spins opposed in half of the Cr–Cr pairs at 5.59 Å, half at 5.93 Å and 1/3 at 6.75 Å", "energy_meV_per_magnetic_atom": -3.7}, {"order": "parallel spins", "energy_meV_per_magnetic_atom": 0}]}, "ground_state": {"method": "r²SCAN+U", "program": "dft", "energy_above_hull_meV_per_atom": 0}, "notes_on_the_results": {"notes": ["By their coarse meshes of k-points, the list's energies can be several meV off.", "Spins are opposed in all of the Cr–Cr pairs at 5.59 Å and in all at 5.93 Å. The spins form alternating (101) layers, 3.4 Å apart.", "This is the lowest state found from seven collinear starts. The list's distances and energies, per Cr, are from rougher runs with fewer k-points, on the structure relaxed from parallel spins. With the full k-points, and relaxed only where that promised a gain, this state lies 6.9 meV per Cr below parallel spins. Relaxing this order promised next to no gain, so its structure is the one to which the parallel start relaxed. The list leaves out further states, from −0.9 up."]}}